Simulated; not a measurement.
{"formula": "Hf2Ti4TaNb2", "space_group": "P-1", "property": "Bader charges", "method": {"name": "r²SCAN, with Bader's analysis of the density", "program": "our DFT code", "known_error": "In our tests on over 100 crystals, our DFT code's and VASP's mean charges of an element differed by 0.01 e in the median, and by about 0.3 e at most, in perchlorates, where our DFT code's match a calculation with all the electrons."}, "notes": ["Sites are numbered by element in the order of the structure's list, and are given only where an element's atoms differ by 0.05 e or more.", "A Bader charge is not an oxidation state: in a salt it's usually smaller, and in an alloy it also counts how the atoms share the space.", "Our own script averages the atoms' charges, and gives any maximum of the density on a bond between two like atoms of a non-metal or metalloid to those atoms.", "Electrons between the atoms, as in an electride, count as an atom's unless the density has a maximum there.", "The values leave out spin–orbit coupling."], "values": {"mean_charges_e": {"Hf": 0.59, "Ti": 0.59, "Ta": -1.42, "Nb": -1.07}, "charges_of_unlike_sites_e": {"Ti1": 0.55, "Ti2": 0.64}, "mean_basin_volumes_Å3": {"Hf": 18.8, "Ti": 13.8, "Ta": 26.2, "Nb": 25.0}}, "structure": {"cell": {"a": 5.141, "b": 5.292, "c": 7.276, "alpha": 81.16, "beta": 74.45, "gamma": 62.45}, "sites": [["Hf", "2i", 0.2994, 0.3543, 0.0559], ["Ti", "2i", 0.2545, 0.9078, 0.3185], ["Ti", "2i", 0.3419, 0.6777, 0.6746], ["Ta", "1a", 0, 0, 0], ["Nb", "2i", 0.1798, 0.2673, 0.6122]], "relaxed_in": "r²SCAN", "starting_structure": "a calculated one from the Alexandria database"}, "ground_state": {"method": "r²SCAN", "program": "our DFT code", "energy_above_hull_meV_per_atom": 86, "magnetic_order": "none"}, "run_times": {"this_property": ["Our DFT code, r²SCAN single point with Bader charges (9 atoms, 540 k-points): 44 s on 16 vCPUs (Intel Xeon)."]}}